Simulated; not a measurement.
{"formula": "RhZn3", "space_group": "Pm-3m", "property": "orbital make-up of the electronic states", "method": {"name": "r²SCAN, with Löwdin's projections of the states", "program": "our DFT code", "known_error": "In our tests on 61 crystals, our DFT code and VASP agreed within 0.05 eV on a centre and 1 point on a share nine times in ten, but another choice of orbitals often changes a share by 10 to 60% of itself, and typically moves a centre by 0.1 eV, or by 0.3 for an early metal's d and 0.7 for a metal's p."}, "notes": ["Our DFT code projects the states on free atoms' orbitals, made orthogonal by Löwdin's method, and our own script averages over energy, so counts and shares are approximate.", "A shell's centre is the mean energy of the middle 80% of its filled states, over all its element's atoms, and its marks are the means around their 10% and 90% points. Its count includes its share of the bonds, so a formally empty shell has one too.", "In our tests against measurement (in arXiv:1505.05245 and arXiv:2007.11150), r²SCAN put the d states of Zn and Cd 1.6 to 3.2 eV too high.", "Energies are from the Fermi level, and states are counted down to −12 eV, or −17 for Zn 3d. A shell may have gaps between its marks, so its centre is a mean and needn't be a level. Weight in a distant band can pull a mark far out, and the centre too.", "Densities of states are of both spins, and are converged to about 5%, except beside narrow peaks and in dips. Those at the Fermi level are averaged over about 0.1 eV, so beside a steep edge they take in its tail."], "caution": "Some of these results are doubtful; see the notes after them.", "values": {"filled_shells": {"Rh 4d": {"electrons_per_atom": 8.9, "centre_eV": -2.63, "lower_mark_eV": -5.0, "upper_mark_eV": -1.1}, "Zn 3d": {"electrons_per_atom": 10.0, "centre_eV": -7.83, "lower_mark_eV": -8.5, "upper_mark_eV": -7.2}}, "states_at_the_fermi_level_per_eV_per_atom": 0.47, "mean_states_per_eV_per_atom_in_ranges_from_the_fermi_level": {"−1.5 to 0 eV": 0.47, "−0.3 to 0 eV": 0.48, "0 to 0.3 eV": 0.43, "0 to 1.5 eV": 0.31}, "shares_at_the_fermi_level_percent": {"Rh 4d": 38, "Zn 3d": 3, "the rest": 59}, "states_at_the_fermi_level_per_eV_per_atom_of_its_element": {"Rh 4d": 0.72, "Zn 3d": 0.016}}, "structure": {"cell": {"a": 3.774}, "sites": [["Rh", "1a", 0, 0, 0], ["Zn", "3c", 0, 0.5, 0.5]], "relaxed_in": "r²SCAN", "starting_structure": "a calculated one from the Alexandria database"}, "ground_state": {"method": "r²SCAN", "program": "our DFT code", "energy_above_hull_meV_per_atom": 25, "magnetic_order": "none"}, "notes_on_the_results": {"notes": ["Within 1.5 eV of the Fermi level the density of states, per eV and atom and averaged over about 0.1 eV, is highest (0.98) at −1.40 eV. It stays above half of that from −1.58 to −1.12 eV, which reaches beyond those 1.5 eV. Within 1.5 eV of the Fermi level it is lowest (0.22) at the upper end of that range.", "The rest of the states lies in shells that aren't named, such as most elements' outer s, or in no orbital, as between the atoms. At the Fermi level it is so large that the named shells are a poor description. Most metals' empty p shells aren't projected on, so their neighbours' counts and shares take in part of that weight.", "The remaining notes are on the crystal's structure and ground state.", "The crystal lies 25 meV per atom above another structure of this formula, one from Alexandria in space group I4/mmm."]}, "run_times": {"this_property": ["Our DFT code, r²SCAN single point with density of states (4 atoms, 10×10×10 k-mesh, 17×17×17 k-mesh for the density of states): 9 s on 4 vCPUs (Intel Xeon)."]}}